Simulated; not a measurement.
{"formula": "Rb4HgP2S8", "space_group": "P-1", "property": "relaxed structure and formation energy", "method": {"name": "r²SCAN+rVV10", "program": "dft"}, "notes": ["A learned potential took the relaxation's first steps, and DFT finished it. No distortion of lower symmetry was looked for, except any that an order of spins or orbitals brings, so the crystal may be unstable against one.", "The values with spin–orbit coupling rest on a further run, with no atom moved. All the others leave it out.", "The hull is built from a list of measured and predicted phases of these elements, in the same method. Most of those were relaxed by a learned potential and then loosely by DFT, which in a few left the potential's cell as it was.", "A label such as Rb1 counts that element's sites, in the structure's order.", "Our list of phases has no other structure of this formula, so none was compared.", "The gap in r²SCAN+rVV10 is typically 20 to 30% too narrow, by our tests."], "values": {"formation_energy_eV_per_atom": -0.957, "energy_above_hull_meV_per_atom": 0, "cohesive_energy_eV_per_atom": 3.34, "band_gap_eV": 2.48, "gap_is_direct": true, "least_direct_gap_eV": 2.48, "density_g_per_cm3": 3.43, "volume_Å3_per_atom": 27.76, "magnetic_order": "none", "formation_energy_with_spin_orbit_eV_per_atom": -0.959, "band_gap_with_spin_orbit_eV": 2.45, "least_direct_gap_with_spin_orbit_eV": 2.45, "dimensions_of_bonding": 3, "is_polar": false, "nearest_neighbours_Å": {"P–S": 2.02, "Hg–S": 2.36, "Rb–S": 3.28}, "neighbours": {"Rb1": "9 S at 3.28 to 3.68 Å", "Rb2": "8 S at 3.33 to 3.78 Å [1 more S at 4.14 Å]", "Hg": "2 S at 2.36 Å (180° apart) [4 more S at 3.30 to 3.40 Å]", "P": "4 S (2 at 2.02, 1 at 2.03 and 1 at 2.15 Å)", "S1 and S3": "1 P at 2.02 to 2.03 Å and 5 Rb at 3.32 to 3.78 Å", "S2": "1 P at 2.15 Å, 1 Hg at 2.36 Å (P–S–Hg 99°) and 3 Rb (1 at 3.34, 1 at 3.50 and 1 at 3.58 Å)", "S4": "1 P at 2.02 Å and 4 Rb at 3.28 to 3.49 Å"}, "shortest_distances_of_other_pairs_Å": {"Rb–P": 3.7, "Rb–Hg": 3.82, "Rb–Rb": 3.94}, "lowest_mixture_of_other_formulas": [{"formula": "Rb3PS4", "space_group": "Pnma", "share_of_atoms": 0.533, "formation_energy_eV_per_atom": -1.205, "structure_is_from": "the Materials Project"}, {"formula": "Rb2P2S6", "space_group": "Immm", "share_of_atoms": 0.333, "formation_energy_eV_per_atom": -0.821, "structure_is_from": "the Materials Project"}, {"formula": "HgS", "space_group": "P3_221", "share_of_atoms": 0.133, "formation_energy_eV_per_atom": -0.242, "structure_is_from": "the Materials Project"}], "energy_above_that_mixture_meV_per_atom": -9}, "structure": {"cell": {"a": 6.653, "b": 6.879, "c": 9.191, "alpha": 97.29, "beta": 91.86, "gamma": 92.92}, "sites": [["Rb", "2i", 0.1929, 0.2594, 0.4709], ["Rb", "2i", 0.3881, 0.6822, 0.1559], ["Hg", "1a", 0, 0, 0], ["P", "2i", 0.297, 0.7772, 0.7358], ["S", "2i", 0.1258, 0.5668, 0.8151], ["S", "2i", 0.1497, 0.0482, 0.7775], ["S", "2i", 0.3061, 0.7508, 0.5141], ["S", "2i", 0.4275, 0.1904, 0.1622]], "relaxed_in": "r²SCAN+rVV10", "before_relaxation": {"source": "a guess, made by putting other elements into another crystal's structure, and relaxing or resizing it with learned potentials", "space_group": "P-1", "cell": {"a": 6.768, "b": 7.002, "c": 9.317, "alpha": 97.33, "beta": 90.73, "gamma": 94.51}, "sites": [["Rb", "2i", 0.1936, 0.2604, 0.4743], ["Rb", "2i", 0.3826, 0.6811, 0.1516], ["Hg", "1a", 0, 0, 0], ["P", "2i", 0.2947, 0.7753, 0.7354], ["S", "2i", 0.1226, 0.5667, 0.8148], ["S", "2i", 0.1549, 0.042, 0.7798], ["S", "2i", 0.3036, 0.7498, 0.5165], ["S", "2i", 0.434, 0.1919, 0.1671]]}}, "notes_on_the_results": {"notes": ["The formation energy is relative to bcc Rb, solid Hg, black P (measured enthalpies usually start from red P or else from white P, which lies higher) and orthorhombic S₈.", "The relaxed crystal is itself among the listed phases, one built by analogy with a form of Rb₄PdP₂S₈.", "No moments survive from a start with parallel spins.", "The band gap is direct, at the zone-boundary point k = (0.5, 0, −0.5). Here k is in the reciprocal axes of the conventional cell."], "on_the_method": {"known_error": "On compounds with a large volume per atom in our tests, it missed measured formation enthalpies by 0.06 eV per atom and volumes by 1.7% on average. Its competing phases and elements may have used any of our builds. Put on one zero, their energies agreed within 0.13 meV per atom in nine of ten, but about one magnetic run in fifty ended in another state."}}, "run_times": {"relaxation_and_ground_state": ["The learned potential PET-MAD, first guess at the structure, which DFT may not use (15 atoms): 13 s on 4 vCPUs (AMD EPYC).", "r²SCAN+rVV10 single point, 2 runs (15 atoms): 5 s (96 k-points) and 19 s (24 k-points, spin-polarised) on 16 vCPUs.", "r²SCAN+rVV10 single point (15 atoms, 18 k-points): 17 s on 4 vCPUs (Intel Xeon).", "r²SCAN+rVV10 relaxation (15 atoms, 24 k-points, 7 steps): 11 s on 16 vCPUs (AMD EPYC).", "r²SCAN+rVV10 single point with band energies, 3 runs (15 atoms, 24 k-points): from 6 s (bands at 45 k-points) to 22 s (bands at 39 k-points) on 16 vCPUs, summing to 35 s.", "r²SCAN+rVV10+SOC single point with band energies (15 atoms, 18 k-points, bands at 12 k-points): 11 s on 16 vCPUs (AMD EPYC).", "Together these used 24 vCPU-minutes."]}}